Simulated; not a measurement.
{"step": "CH3CH(CH2)O* → CH3CHCH2* + O*", "face": "Ti₅Si₃(0001)", "about": "Part of a network of reactions for the thermal atomic layer deposition of Ti5Si3 on itself. The slab was cut from the crystal at rev-vdW-DF2's lattice (a = 7.444, c = 5.105 Å), and is 7.7 Å thick, with its lowest 53% of atoms held and Si and Ti outermost. In rev-vdW-DF2 it had the lowest surface energy of 13 endings of 3 low-index faces that aren't polar, each in its smallest cell, at chemical potentials midway between those of the film's equilibria with its two neighbouring solids. It's a magnet in rev-vdW-DF2, with up to 0.3 μB on an atom, and the learned potentials that proposed its structures take no spin. In rev-vdW-DF2's tests of this slab with Cl, CO and an adatom, a finer k-mesh than the energies' moved an energy of adsorption by up to 0.005 eV (0.2%), and more held layers by 0.08 eV (3.8%), where the percentages are of those energies' mean size. The moments lie in the slab's held underside, and the calculated crystal has none. They vary by a few μB a cell with the method and the k-mesh, at little cost in energy. r²SCAN+rVV10 would make the clean slab a stronger magnet, and 10 meV an atom lower than without spin, but that state isn't used.", "method": "Plane-wave PAW DFT in our DFT code. rev-vdW-DF2 made the structures and vibrations, from starts that learned potentials proposed, and r²SCAN+rVV10, optB88-vdW and RPBE are single points on those structures. optB88-vdW is close kin to rev-vdW-DF2, so their agreement shows little, and RPBE has no dispersion, so it binds large fragments too weakly. A star marks what is adsorbed. Each fragment is alone in its cell on a clean face, where a film that grows is crowded and rough. Energies are electronic, with no zero-point energy unless they say so. The slab is Ti54Si36, with its lowest 48 atoms held, in a cell of 1.44 nm² by 25 Å, with a dipole correction. Its k-mesh is 2×2 shifted for structures and 3×3 shifted for energies, which are extrapolated from a Gaussian smearing of 0.2 eV. Each energy had a search for lower electronic states. rev-vdW-DF2's also tested for a magnet, and the other methods have spin only where it found one. Wavenumbers are with the slab held still, so by the reduced mass the stretch of a bond to one of its atoms is too low, by up to about half where that atom is much the lighter. Reactants and products are each at their lowest found, and apart, from runs that aren't among those timed here. Atoms count as bonded within 1.22 times the sum of their covalent radii plus 0.1 Å, and hollows of different stacking aren't told apart.", "search": "The learned potential PET-MAD began 18 scans and 40 guesses with the bonds half made, and refined the lowest, which it also tried at 24 other places. Another learned potential climbed from 32 copies of the lowest tops. DFT tried 1 of the lowest paths, and a lower one may exist. Moves between sites and conformers are taken to be faster than the step. One calculator jumped between all these structures, which is the likely cause of any warning on its trajectory's energy.", "known_errors": ["Against 15 barriers of small molecules on Ru, Rh, Ir and NiAl, derived from measurements (three are those of functionals that match molecular beams, one of them RPBE), the mean absolute error was 0.41 eV (46% of the mean size) in rev-vdW-DF2, 0.50 (55%) in r²SCAN+rVV10, 0.35 (39%) in optB88-vdW and 0.16 (18%) in RPBE. On average rev-vdW-DF2 put the 7 from the gas 0.56 eV (77%) too low, the 5 splittings on the surface 0.29 eV (31%) too low and the 3 recombinations 0.28 eV (22%) too high. In rev-vdW-DF2, 29 differences between them of over 0.2 eV (0.87 on average) were 58% off, and 86% had the right sign. So rev-vdW-DF2 missed our pass mark (0.2 eV and 25%, with differences under 50% off and 85% right in sign). RPBE met it. Trends between faces are barely tested. No measured case had a halogen, a precursor or a large ligand, or was on Mo or a silicide.", "A random 162 steps were searched again on PET-MAD alone, about three times as hard and from another seed. In rev-vdW-DF2 its top was over 0.1 eV lower (about 14% of a typical barrier) in 24, and that much higher in 11. Only 10 of the lower ones were converged saddles that lead to the products, and those were at most 0.5 eV lower.", "As a test of the program alone, VASP made r²SCAN+rVV10 single points on the same structures for 1099 steps of smaller fragments without spin. Its barriers differed from our DFT code's by a mean 0.004 eV (0.6% of their mean size), and by at most 0.03."], "outcome": "On the lowest proposed path DFT found no saddle, and its start relaxed straight to the products. The top is no stationary point: DFT relaxed it with its reacting coordinates held where PET-MAD's path was highest, and with springs on any other bond within the adsorbate that was about to part.", "top_above_the_reactants_eV": {"rev-vdW-DF2": 0.02, "r²SCAN+rVV10": 0.01, "optB88-vdW": -0.04, "RPBE": -0.09, "range": "0.11 eV, of values near zero (0.06 eV without RPBE)"}, "reaction_energy_eV": {"rev-vdW-DF2": -2.53, "r²SCAN+rVV10": -2.58, "optB88-vdW": -2.59, "RPBE": -2.16, "range": "0.43 eV, 17% of their mean size (0.06 eV without RPBE)", "signs": "agree"}, "rates": {"about": "By transition-state theory, at kT/h over the highest in free energy of the top and the two sides, with no tunnelling, diffusion or count of equivalent paths. Where two fragments meet, a constant is per site, and is to be multiplied by both coverages. The adsorbate's atoms vibrate harmonically on a rigid slab, with imaginary modes and those under 50 cm⁻¹ raised to that, which understates the entropy of what is loosely bound.", "°C": [200, 300, 400], "forward": "In every method its free energy only falls, so it's at the theory's ceiling of kT/h, about 1e13 per s.", "backward": {"rev-vdW-DF2_zero_point_change_to_the_top_eV": 0.05, "rev-vdW-DF2_prefactor_over_the_top_at_300_°C_per_s": "1.3e+13", "log10_rate_constant_per_s": {"rev-vdW-DF2": [-15.1, -10.2, -6.7], "r²SCAN+rVV10": [-15.7, -10.6, -7.1], "optB88-vdW": [-15.7, -10.7, -7.2], "RPBE": [-11.2, -7.0, -4.0], "range": [4.5, 3.7, 3.2], "range_without_RPBE": [0.6, 0.5, 0.5]}}}, "in_rev-vdW-DF2": {"apart": {"CH3CH(CH2)O*": "C to 1 Si and 1 Ti; C to 1 Ti; O to 3 Ti", "CH3CHCH2*": "C to 3 Ti; H to 1 Ti (×2); C to 1 Ti", "O*": "O to 6 Ti"}, "along_the_path": {"top": {"eV_against_the_top_on_the_structures_mesh": 0.0, "parting_C4–O10_Å": 1.69, "bonded": "C to 1 Ti; O to 3 Ti"}, "after": {"eV_against_the_top_on_the_structures_mesh": -1.02, "parting_C4–O10_Å": 2.79, "bonded": "O to 3 Ti"}}, "at_the_top": {"bonds_to_the_slab_Å": {"C1–Ti(s)": [2.21], "O10–Ti(s)": [2.0, 2.0, 2.1]}, "own_bonds_Å": {"C1–C4": 1.45, "C4–C6": 1.51, "C4–O10": 1.69}, "bader_charge_e": -1.15, "bader_charges_e": {"C1": -0.33, "C4": 0.21, "C6": 0.02, "O10": -1.15}, "work_function_eV": {"clean": 4.54, "with_it": 4.18}, "d_band_centre_of_the_bonded_atoms_when_clean_eV": 0.95, "moment_of_the_cell_μB": {"clean": 2.07, "with_it": 0.33}, "largest_move_of_a_slab_atom_Å": 0.28, "wavenumbers_cm-1": "327i 70 106 141 210 246 336 349 418 469 521 555 812 885 929 986 1134 1158 1212 1319 1355 1403 1432 1438 2927 2981 3001 3003 3007 3076", "structure_Å": "C1 0.00 0.00 2.25; H2 -0.89 -0.56 2.54; H3 0.93 -0.47 2.57; C4 -0.07 1.44 2.43; H5 -1.05 1.81 2.75; C6 1.08 2.15 3.10; H7 2.04 1.81 2.67; H8 1.00 3.24 3.00; H9 1.08 1.89 4.17; O10 -0.06 2.12 0.89; Ti(s) -0.05 0.19 0.06; Ti(s) -1.58 2.85 -0.20; Ti(s) 1.47 2.84 -0.19"}}, "notes": ["In optB88-vdW, RPBE the top lies below the reactants or the products, so the barrier is only the rise to the higher of those."], "doubts": ["Some of these results are doubtful; see the notes after them."], "notes_on_the_results": {"doubts": ["CH3CH(CH2)O* has no spin in r²SCAN+rVV10, which would make the slab a stronger magnet. Its energy includes rev-vdW-DF2's change with spin less the clean slab's, of -0.02 eV.", "CH3CH(CH2)O* had the program's warning on its electronic state: unconfirmed state.", "CH3CHCH2* has no spin in r²SCAN+rVV10, which would make the slab a stronger magnet. Its energy includes rev-vdW-DF2's change with spin less the clean slab's, of -0.03 eV.", "CH3CHCH2* had the program's warning on its electronic state: unconfirmed state.", "O* has no spin in r²SCAN+rVV10, which would make the slab a stronger magnet. Its energy includes rev-vdW-DF2's change with spin less the clean slab's, of -0.02 eV.", "O* had the program's warning on its electronic state: unconfirmed state.", "O* has an atom of O sunk below the slab's outer ones, and lies 0.24 eV in rev-vdW-DF2 under its lowest pose without that. Sites under a face weren't sought, so another face's or fragment's may have been missed.", "The top has no spin in r²SCAN+rVV10, which would make the slab a stronger magnet. Its energy includes rev-vdW-DF2's change with spin less the clean slab's, of -0.02 eV.", "The top had the program's warning on its electronic state: unconfirmed state."]}, "run_times": ["a search for a fragment's poses with the learned potential PET-MAD (100 atoms): 930 s on 16 vCPUs (Intel Xeon).", "a search for a step's saddles with the learned potential PET-MAD (100 atoms): 943 s on 16 vCPUs (Intel Xeon).", "rev-vdW-DF2 search for a saddle and its ends in our DFT code, with the learned potential PET-MAD choosing the steps (100 atoms): 1,521 s on 16 vCPUs (AMD EPYC).", "rev-vdW-DF2 relaxation of a slab in our DFT code (90 atoms): 360 s on 16 vCPUs (AMD EPYC).", "rev-vdW-DF2 single point on a slab in our DFT code, with a search for lower electronic states, 5 runs (90 to 100 atoms): 38 to 9,352 s each on 16 vCPUs (AMD EPYC, Intel Xeon).", "r²SCAN+rVV10 single point on a slab in our DFT code, with a search for lower electronic states, 2 runs (90 to 100 atoms): 334 to 675 s each on 16 vCPUs (Intel Xeon).", "optB88-vdW single point on a slab in our DFT code, with a search for lower electronic states, 2 runs (90 to 100 atoms): 889 to 1,343 s each on 16 vCPUs (AMD EPYC).", "RPBE single point on a slab in our DFT code, with a search for lower electronic states, 2 runs (90 to 100 atoms): 1,175 to 1,889 s each on 16 vCPUs (AMD EPYC, Intel Xeon).", "searches for saddles and their ends with a learned potential, and not DFT (100 atoms): 25 s on one shared H100.", "rev-vdW-DF2 force constants of an adsorbate by finite differences in our DFT code, 2 runs (100 atoms): 1,684 to 1,744 s each on 16 vCPUs (AMD EPYC)."]}